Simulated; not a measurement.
{"formula": "Au5Sn", "space_group": "P-1", "property": "Bader charges", "method": {"name": "r²SCAN, with Bader's analysis of the density", "program": "our DFT code", "known_error": "In our tests on over 100 crystals, our DFT code's and VASP's mean charges of an element differed by 0.01 e in the median, and by about 0.3 e at most, in perchlorates, where our DFT code's match a calculation with all the electrons."}, "notes": ["Sites are numbered by element in the order of the structure's list, and are given only where an element's atoms differ by 0.05 e or more.", "A Bader charge is not an oxidation state: in a salt it's usually smaller, and in an alloy it also counts how the atoms share the space.", "Our own script averages the atoms' charges, and gives any maximum of the density on a bond between two like atoms of a non-metal or metalloid to those atoms.", "Electrons between the atoms, as in an electride, count as an atom's unless the density has a maximum there.", "The values leave out spin–orbit coupling.", "The remaining notes are on the crystal's structure and ground state.", "The crystal's structure is within 0.1 Å of space group C2/m."], "structure": {"cell": {"a": 4.207, "b": 5.157, "c": 5.893, "alpha": 72.66, "beta": 90.22, "gamma": 66.34}, "sites": [["Au", "1a", 0, 0, 0], ["Au", "2i", 0.3327, 0.3331, 0.1642], ["Au", "2i", 0.3325, 0.3364, 0.6711], ["Sn", "1b", 0, 0, 0.5]], "relaxed_in": "r²SCAN", "starting_structure": "a calculated one from the Alexandria database"}, "values": {"mean_charges_e": {"Au": -0.17, "Sn": 0.86}, "charges_of_unlike_sites_e": {"Au1": -0.15, "Au2": -0.15, "Au3": -0.21}, "mean_basin_volumes_Å3": {"Au": 18.8, "Sn": 16.9}}, "ground_state": {"method": "r²SCAN", "program": "our DFT code", "energy_above_hull_meV_per_atom": 57, "magnetic_order": "none"}, "notes_on_the_results": {"notes": ["The remaining notes are on the crystal's structure and ground state.", "Another structure of this formula, a measured one (COD 1510571) in space group R32, lies 19 meV per atom below the crystal."]}, "run_times": {"this_property": ["Our DFT code, r²SCAN single point with Bader charges (6 atoms, 910 k-points): 21 s on 16 vCPUs (AMD EPYC)."]}}